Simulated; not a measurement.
{"formula": "NH4AsO2", "space_group": "P2_1/c", "property": "Seebeck coefficient against doping and temperature", "of": {"carriers": "holes"}, "method": {"name": "Boltzmann equation at a constant relaxation time, on r²SCAN's bands with spin–orbit coupling and without rVV10", "program": "The DFT code and BoltzTraP2 26.3.1", "known_error": "In our only tests with gaps over 1 eV in r²SCAN, on three oxides and TiCoSb, whose gaps reach 2.2 eV, it fell short of all 14 measured coefficients, typically by a third. Our checks add no k-points between the lines that a note describes, so a value can occasionally be off by several times what they show, above all where many bands cross near an edge, as in a supercell."}, "notes": ["Each mass is that of one parabolic band with as many holes and the same conductivity or Seebeck coefficient.", "The values without an axis are for grains of all orientations side by side. In so low a symmetry the axes are the conductivity's principal ones, which are found anew at each doping and temperature.", "While one sign of carrier conducts, the coefficient depends on how the relaxation time changes with energy, and not on its length. The second set of values has scattering in proportion to the density of states, which in doped crystals missed measurements by more, nearly always falling short, and sometimes had the wrong sign.", "Doping only moves the Fermi level in the static crystal's bands, which is crude at 10²¹ per cm³. Phonon drag and polarons are left out, and whether the crystal can be so doped or so heated isn't calculated.", "The remaining notes are on the crystal's structure and ground state.", "The gap in r²SCAN+rVV10 is typically 20 to 30% too narrow, by our tests."], "caution": "Some of these results are doubtful; see the notes after them.", "values": {"net_doping_per_cm3": [1e+18, 1e+19, 1e+20, 1e+21], "seebeck_coefficient_microvolt_per_K": {"300 K": [688, 490, 295, 118], "600 K": [759, 560, 362, 167], "900 K": [788, 589, 391, 191]}, "seebeck_coefficient_with_scattering_by_density_of_states_microvolt_per_K": {"300 K": [639, 441, 250, 108], "600 K": [746, 548, 352, 171], "900 K": [791, 593, 395, 202]}, "seebeck_coefficient_by_axis_microvolt_per_K": {"best conducting": {"300 K": [700, 502, 306, 125], "600 K": [768, 569, 371, 174], "900 K": [794, 596, 398, 197]}, "second": {"300 K": [654, 456, 259, 74], "600 K": [710, 511, 313, 113], "900 K": [734, 536, 337, 136]}, "third": {"300 K": [660, 462, 270, 116], "600 K": [751, 553, 356, 166], "900 K": [787, 589, 391, 192]}}, "conductivity_over_relaxation_time_1e18_per_ohm_m_s": {"300 K": [0.01, 0.1, 1.0, 8.7], "600 K": [0.0086, 0.086, 0.85, 7.9], "900 K": [0.0077, 0.077, 0.77, 7.3]}, "conductivity_over_relaxation_time_by_axis_1e18_per_ohm_m_s": {"best conducting": {"300 K": [0.023, 0.23, 2.2, 21], "600 K": [0.021, 0.21, 2.0, 20], "900 K": [0.019, 0.19, 1.9, 19]}, "second": {"300 K": [0.0058, 0.058, 0.55, 3.7], "600 K": [0.0034, 0.034, 0.33, 2.6], "900 K": [0.0024, 0.024, 0.24, 1.9]}, "third": {"300 K": [0.0023, 0.023, 0.22, 1.6], "600 K": [0.0017, 0.017, 0.16, 1.5], "900 K": [0.0015, 0.015, 0.15, 1.4]}}, "fermi_level_below_the_valence_band_top_eV": {"300 K": [-0.14, -0.08, -0.02, 0.06], "600 K": [-0.34, -0.22, -0.1, 0.04], "900 K": [-0.56, -0.38, -0.2, 0.0]}, "conductivity_mass_in_electron_masses": {"300 K": [2.7, 2.8, 2.8, 3.2], "600 K": [3.3, 3.3, 3.3, 3.6], "900 K": [3.7, 3.7, 3.7, 3.9]}, "seebeck_mass_in_electron_masses": {"300 K": [4.5, 4.5, 4.5, 4.4], "600 K": [3.9, 3.9, 3.9, 3.6], "900 K": [3.3, 3.3, 3.2, 3.0]}, "highest_power_factor_over_relaxation_time_1e10_W_per_m_K2_s": {"300 K": 13, "600 K": 22, "900 K": 27}, "doping_at_that_power_factor_per_cm3": {"300 K": 5e+20, "600 K": 9e+20, "900 K": 1e+21}, "seebeck_coefficient_at_that_power_factor_microvolt_per_K": {"300 K": 162, "600 K": 180, "900 K": 191}, "gap_of_these_bands_eV": 4.08}, "structure": {"cell": {"a": 5.129, "b": 4.746, "c": 12.138, "beta": 87.51}, "sites": [["N", "4e", 0.2475, 0.2456, 0.4955], ["H", "4e", 0.0922, 0.251, 0.9433], ["H", "4e", 0.2395, 0.063, 0.5438], ["H", "4e", 0.2382, 0.0772, 0.0471], ["H", "4e", 0.422, 0.2502, 0.9493], ["As", "4e", 0.2835, 0.7236, 0.2491], ["O", "4e", 0.2346, 0.7428, 0.6099], ["O", "4e", 0.3823, 0.144, 0.7497]], "relaxed_in": "r²SCAN+rVV10", "starting_structure": "a measured one from the Crystallography Open Database"}, "ground_state": {"method": "r²SCAN+rVV10", "program": "dft", "energy_above_hull_meV_per_atom": 0, "magnetic_order": "none"}, "notes_on_the_results": {"notes": ["The bands have a gap of 4.08 eV, against a gap of 4.08 eV without spin–orbit coupling.", "The sums count the calculated bands' states within 1.2 eV of the band edges, with BoltzTraP2's limit on the Fermi function's argument (fd._FD_XMAX) set to 60. For the second set, our script finds the mean squared velocity at each energy in bins of 0.005 meV, on up to eight randomly shifted k-meshes.", "BoltzTraP2 interpolated the bands from 1,456 k-points that symmetry leaves distinct, and misses further points near the edges by about 1 meV. The crystal's lattice planes lie up to 12.1 Å apart, so each k-point near a band edge was put on a line of 16 across the zone, at right angles to those planes. As a check, the sums were repeated with lines of half as many, and with a Fourier series that is smoother from one line to the next, each time with other random shifts. That changes the given tables of Seebeck coefficients and conductivities by 5% or less, with a coefficient's size taken as at least 86 μV/K and at most 500.", "The highest power factor is sought among the dopings of 10¹⁷ to 10²¹ per cm³ that give the coefficient the carriers' own sign, and leave the Fermi level within 0.5 eV of the gap. At 900 K it is still rising at one of those limits.", "The remaining notes are on the crystal's structure and ground state.", "Its volume ends 6% smaller than in the measured structure from which it began. The calculation leaves out thermal and zero-point expansion."]}, "run_times": {"this_property": ["r²SCAN single point (32 atoms, 32 k-points): 10 s on 4 vCPUs (AMD EPYC).", "r²SCAN single point (32 atoms, 128 k-points): 13 s on 16 vCPUs (AMD EPYC).", "r²SCAN single point with band energies, 2 runs (32 atoms, 32 k-points): 7 s (bands at 27 k-points) and 9 s (bands at 84 k-points) on 16 vCPUs (AMD EPYC).", "r²SCAN+SOC single point with band energies, 3 runs (32 atoms, 32 k-points): from 12 s (bands at 46 k-points) to 77 s (bands at 177 k-points) on 16 vCPUs, summing to 2.2 min.", "r²SCAN+SOC single point with band energies, 5 runs (32 atoms, 32 k-points, bands at 212 k-points): 51 s to 3.1 min each on 16 vCPUs (Intel Xeon), summing to 10 min.", "BoltzTraP2, band interpolation and Boltzmann transport, 3 runs (32 atoms, 9 bands): from 15 s (735 irreducible k-points) to 33 s (1,456 irreducible k-points) on 4 vCPUs (AMD EPYC), summing to 78 s.", "Together these used 3.6 vCPU-hours."]}}